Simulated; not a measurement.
{"title": "Co-reactant's ligand exchange, on α-cristobalite SiO₂(101) with 4.9 single silanols per nm²: first Hf(MeCp)₂Me(OMe) binds at O–H and loses Me as CH₄; and in this step H₂O replaces the grafted group's OMe with OH, releasing MeOH, helped by one H₂O from the gas, which passes the proton on", "sort": "co-reactant's ligand exchange", "process": "Steps of this sort occur in a co-reactant's half-cycle of atomic layer deposition. These molecules and this surface are one of many combinations that were calculated for comparison, and need not be a working process.", "equation": "O–Hf(MeCp)₂(OMe)* + H₂O + H₂O → O–Hf(MeCp)₂(OH)* + MeOH + H₂O", "notation": "A star marks what is bound to the surface. The atoms before a grafted atom count the surface's hydrogens that its ligands have taken, and it may be bonded to more. MeCp is methylcyclopentadienyl, Me is methyl and OMe is methoxo. Energies from the gas include the helping molecule's own adsorption.", "surface": "α-cristobalite SiO₂(101) with 4.9 single silanols per nm², carrying the product of O–H* + Hf(MeCp)₂Me(OMe) → O–Hf(MeCp)₂(OMe)* + CH₄. Its Hf atom is bonded to one O of the face's own", "molecules": ["Hf(MeCp)₂Me(OMe), methoxo(methyl)bis(methylcyclopentadienyl)hafnium", "H₂O, water", "MeOH, methanol"], "series": [{"series": "on α-cristobalite SiO₂(101) with 4.9 single silanols per nm²: first M(MeCp)₂Me(OMe) binds at O–H and loses Me as CH₄; and in this step H₂O replaces the grafted group's OMe with OH, releasing MeOH, helped by one H₂O from the gas, which passes the proton on", "what_changes": "the central atom M", "here": "Hf"}, {"series": "on α-cristobalite SiO₂(101) with 4.9 single silanols per nm²: first Hf(MeCp)₂Me(OMe) binds at O–H and loses Me as CH₄; and in this step H₂O replaces the grafted group's OMe with OH, releasing MeOH, with or without a helper, whose own adsorption counts in energies from the gas", "what_changes": "the helping molecule", "here": "one H₂O from the gas, which passes the proton on"}], "method": {"slab": "The slab was cut from the bulk crystal, with two sheets of tetrahedra. Its lowest layers are held at the bulk's places, and their cut bonds are capped with H. Its top was annealed with the learned potential PET-MAD-S 1.6, and r²SCAN+rVV10 then chose among several forms. The cell has r²SCAN+rVV10's own lattice constants. For this record DFT relaxed all but the 40 held atoms of the slab's 143 (HfSi₃₂C₁₃H₃₂O₆₅), in a periodic cell of 12.86 by 12.86 Å at 99° (1.63 nm²) that is 27.5 Å high.", "dft": "Plane-wave PAW DFT in our DFT code, with a cutoff of 540 eV (around which the plane waves fade out), the Γ point alone, Gaussian smearing of 0.01 eV and a dipole correction. Each gas is one molecule in a box, at the same cutoff. Structures were converged on r²SCAN+rVV10's own forces, to 0.03 eV/Å unless a doubt says otherwise, by our optimiser, in which a learned potential only chooses the next point. Each energy is then a single point with a search for lower electronic states, magnetic ones included. The values in HSE06-D3(BJ), rev-vdW-DF2, RPBE and ωB97M-V are such single points on r²SCAN+rVV10's structures, and not those methods' own minima or saddles. RPBE has no dispersion term, so can put a state that dispersion binds, as it does a large adsorbed molecule, far too high.", "search": "Paths were searched with the potential PET-MAD (PET-MAD-S 1.6, learned from r²SCAN without spin), with D3(BJ) added. From 1 choice of reacting atoms it relaxed 297 poses with the bonds half made, tried to climb from 34 of them to saddles, and drove the bonds from 20 other starts, and found 45 paths, repeats included. A second learned potential made 179 further searches for saddles and relaxed 200 poses of the adsorbed gas. The path that is given began as the second potential's proposal. 7 of the lowest paths were then tried in DFT. The record gives one that runs downhill from the gas if there is one, and otherwise the lowest, preferring those without side reactions. Each saddle has a negative curvature in DFT, and was followed down on both sides. A lower path, or another reaction altogether, may exist. Any barrier between the gas and the path's start wasn't searched for in DFT.", "zero_point_terms": "They are harmonic, from the vibrations of 12 atoms at and around the reacting bonds, with all the others held. Each is for r²SCAN+rVV10's own states, and needn't suit a method whose value is between others.", "warnings": "The optimiser's points go through the program's interface for dynamics, which can warn of a trajectory's energy whenever the search jumps to an unrelated structure. A real change of electronic state at a given structure shows against its single point, and is then listed as a doubt."}, "known_errors": ["This sort of step missed our check against measurements. Against 4 measured apparent activation energies, of silanes with silica's OH and of water with Al–CH₃, with zero-point terms added, r²SCAN+rVV10 was off by 0.27 eV on average (31% of their mean size), and too low in 2. On the same structures the error was 0.26 eV (30%) in HSE06-D3(BJ), 0.28 eV (33%) in rev-vdW-DF2, 0.48 eV (56%) in RPBE. Of 5 differences over 0.3 eV between those cases, r²SCAN+rVV10 had the right sign in 3, and was off by 0.45 eV (55%) on average. One reference was measured in supercritical CO₂, and one is our slope through two measured rates. No barrier of a metal precursor, or on a nitride, was checked. As a rough test of energies, one molecule's ligand exchanges in r²SCAN+rVV10 released this share of a whole cycle's measured heat, which includes the film's condensation: 72% for Al₂O₃.", "In 97 random steps of this kind, searched with one potential, a second search with twice the tries found a path more than 0.1 eV lower, or one with no barrier, in 16, where barriers averaged 0.9 eV. Three slower ones hadn't ended, and neither search can find a mechanism that wasn't among its routes.", "On our structures, mostly of non-metals, VASP's single points repeated 133 of r²SCAN+rVV10's barriers to 0.008 eV on average (1% of their mean size), and 159 reaction energies to 0.012 eV (1%). A finer k-mesh moved such values by under 0.01 eV on average (under 1%), and by 0.17 eV at most.", "Energies are electronic ones, extrapolated to no smearing, with no zero-point, thermal or entropy terms and no spin–orbit coupling. They hold for this slab and coverage, and the slab's size wasn't varied for this case."], "doubts": ["Some of these results are doubtful; see the notes after them."], "reacting_bonds": {"site_and_mechanism": "at the grafted Hf, with H₂O passing the proton on", "bonds_to_form": ["H145–O147", "H148–O140", "Hf112–O144"], "bonds_to_break": ["O147–H148", "O144–H145"], "bonds_free_to_break_or_stay": ["Hf112–O140"]}, "outcome": "One saddle was found on the path. The path's largest rise is from the adsorbed complex to the products apart.", "values": [{"quantity": "barrier", "definition": "The energy of the saddle less that of the adsorbed complex. The path itself starts 0.74 eV above the latter, and no barrier between those two was calculated.", "eV": {"r²SCAN+rVV10": 0.84, "HSE06-D3(BJ)": 0.96, "rev-vdW-DF2": 0.86, "RPBE": 0.98, "ωB97M-V": 0.93}, "agreement": "The slab's 4 methods with dispersion span 0.12 eV, or 14% of r²SCAN+rVV10's value.", "zero_point_term_to_add_eV": {"r²SCAN+rVV10": -0.07}}, {"quantity": "saddle's energy from the gas", "definition": "The energy of the saddle less that of the reactants apart. It's negative where the saddle lies below the gas's level.", "eV": {"r²SCAN+rVV10": -0.42, "HSE06-D3(BJ)": -0.23, "rev-vdW-DF2": -0.29, "RPBE": 0.45, "ωB97M-V": -0.21}, "agreement": "The slab's 4 methods with dispersion agree on the sign, and span 0.21 eV, or 50% of r²SCAN+rVV10's value. RPBE, without dispersion, has the opposite sign to r²SCAN+rVV10.", "zero_point_term_to_add_eV": {"r²SCAN+rVV10": 0.14}}, {"quantity": "reverse barrier", "definition": "The energy of the saddle less that of the path's end.", "eV": {"r²SCAN+rVV10": 0.13, "HSE06-D3(BJ)": 0.16, "rev-vdW-DF2": 0.11, "RPBE": 0.27, "ωB97M-V": 0.24}, "agreement": "The slab's 4 methods with dispersion span 0.13 eV, or 100% of r²SCAN+rVV10's value.", "zero_point_term_to_add_eV": {"r²SCAN+rVV10": -0.08}}, {"quantity": "largest rise", "definition": "Each method's own largest rise from one state to a later one, between the reactants and the products, among the states that it calculated. In r²SCAN+rVV10 it's from the adsorbed complex to the products apart.", "eV": {"r²SCAN+rVV10": 1.6, "HSE06-D3(BJ)": 1.49, "rev-vdW-DF2": 1.47, "RPBE": 0.98, "ωB97M-V": 1.5}, "agreement": "The slab's 4 methods with dispersion span 0.13 eV, or 8% of r²SCAN+rVV10's value.", "zero_point_term_to_add_eV": {"r²SCAN+rVV10": -0.19}}, {"quantity": "adsorption energy", "definition": "The energy of the adsorbed complex less that of the reactants apart. It's negative where the gas binds, before it reacts. Only places near the reacting sites were searched.", "eV": {"r²SCAN+rVV10": -1.26, "HSE06-D3(BJ)": -1.19, "rev-vdW-DF2": -1.15, "RPBE": -0.53, "ωB97M-V": -1.14}, "agreement": "The slab's 4 methods with dispersion agree on the sign, and span 0.12 eV, or 10% of r²SCAN+rVV10's value. RPBE, without dispersion, has the same sign as r²SCAN+rVV10.", "zero_point_term_to_add_eV": {"r²SCAN+rVV10": 0.22}}, {"quantity": "reaction energy", "definition": "The energy of the products apart less that of the reactants apart. It's negative where the step releases energy. The surface after was relaxed from this path's end, and may not be in its lowest form.", "eV": {"r²SCAN+rVV10": 0.34, "HSE06-D3(BJ)": 0.31, "rev-vdW-DF2": 0.32, "RPBE": -0.18, "ωB97M-V": 0.36}, "agreement": "The slab's 4 methods with dispersion agree on the sign, and span 0.05 eV, or 15% of r²SCAN+rVV10's value. RPBE, without dispersion, has the opposite sign to r²SCAN+rVV10.", "zero_point_term_to_add_eV": {"r²SCAN+rVV10": 0.03}}, {"quantity": "reaction energy to the lowest product found", "definition": "The same equation's energy, to the lowest product of a separate search over sites and conformers, which a learned potential proposed and DFT relaxed. No path to that product was calculated. This case's series take this value. Its route or site, before it relaxed: at the grafted Hf, with H₂O passing the proton on. In it O144 is bonded to H146 and Hf112.", "eV": {"r²SCAN+rVV10": -0.07, "HSE06-D3(BJ)": -0.09, "rev-vdW-DF2": -0.07, "RPBE": -0.41, "ωB97M-V": -0.03}, "agreement": "The slab's 4 methods with dispersion agree on the sign, and span 0.06 eV. RPBE, without dispersion, has the same sign as r²SCAN+rVV10."}, {"quantity": "reaction energy before anything leaves", "definition": "The energy of the path's end less that of the reactants apart.", "eV": {"r²SCAN+rVV10": -0.55, "HSE06-D3(BJ)": -0.39, "rev-vdW-DF2": -0.4, "RPBE": 0.18, "ωB97M-V": -0.45}, "agreement": "The slab's 4 methods with dispersion agree on the sign, and span 0.16 eV, or 29% of r²SCAN+rVV10's value. RPBE, without dispersion, has the opposite sign to r²SCAN+rVV10.", "zero_point_term_to_add_eV": {"r²SCAN+rVV10": 0.22}}, {"quantity": "desorption energy of what leaves", "definition": "The energy of the products apart less that of the path's end. It includes the surface's relaxation afterwards, and no barrier to it was searched for.", "eV": {"r²SCAN+rVV10": 0.89, "HSE06-D3(BJ)": 0.7, "rev-vdW-DF2": 0.72, "RPBE": -0.36, "ωB97M-V": 0.81}, "agreement": "The slab's 4 methods with dispersion agree on the sign, and span 0.19 eV, or 21% of r²SCAN+rVV10's value. RPBE, without dispersion, has the opposite sign to r²SCAN+rVV10.", "zero_point_term_to_add_eV": {"r²SCAN+rVV10": -0.2}}], "rate_constants": {"about": "log₁₀ of rates in s⁻¹ over one saddle at one site, by harmonic transition-state theory. Each takes its method's energies, and r²SCAN+rVV10's quantum vibrations of the atoms that the zero-point terms cover, with those under 50 cm⁻¹ raised to that. The spread is that of the methods with dispersion. It isn't the whole error, since tunnelling, other paths, anharmonic motion and the other atoms' entropy are left out. None is given where a barrier is too low for the theory, or from a molecule that the method binds by under 3kT. They haven't been checked against measurements, and aren't rates of growth or etching.", "tables": [{"of": "From the adsorbed complex over the saddle. The molecule can desorb instead, so this doesn't rank gases by how readily they react. The products lie above this saddle, so the whole step can be far slower.", "rates": [{"celsius": 100, "log10_per_second": {"r²SCAN+rVV10": 1.3, "HSE06-D3(BJ)": -0.2, "rev-vdW-DF2": 1.1, "RPBE": -0.5, "ωB97M-V": 0.2}, "spread_in_decades": 1.5}, {"celsius": 200, "log10_per_second": {"r²SCAN+rVV10": 3.4, "HSE06-D3(BJ)": 2.2, "rev-vdW-DF2": 3.2, "RPBE": 1.9, "ωB97M-V": 2.5}, "spread_in_decades": 1.2}, {"celsius": 300, "log10_per_second": {"r²SCAN+rVV10": 4.7, "HSE06-D3(BJ)": 3.7, "rev-vdW-DF2": 4.6, "RPBE": 3.5, "ωB97M-V": 4.0}, "spread_in_decades": 1.0}, {"celsius": 400, "log10_per_second": {"r²SCAN+rVV10": 5.7, "HSE06-D3(BJ)": 4.8, "rev-vdW-DF2": 5.6, "RPBE": 4.6, "ωB97M-V": 5.0}, "spread_in_decades": 0.9}]}, {"of": "Backwards from the path's end over the saddle. The molecule can desorb instead, so this doesn't rank gases by how readily they react.", "rates": [{"celsius": 100, "log10_per_second": {"r²SCAN+rVV10": 11.3, "HSE06-D3(BJ)": 10.9, "rev-vdW-DF2": 11.6, "RPBE": null, "ωB97M-V": 9.9}, "spread_in_decades": 1.7}, {"celsius": 200, "log10_per_second": {"r²SCAN+rVV10": 11.4, "HSE06-D3(BJ)": 11.1, "rev-vdW-DF2": 11.6, "RPBE": null, "ωB97M-V": 10.3}, "spread_in_decades": 1.3}, {"celsius": 300, "log10_per_second": {"r²SCAN+rVV10": 11.5, "HSE06-D3(BJ)": 11.2, "rev-vdW-DF2": 11.7, "RPBE": null, "ωB97M-V": 10.5}, "spread_in_decades": 1.2}, {"celsius": 400, "log10_per_second": {"r²SCAN+rVV10": 11.5, "HSE06-D3(BJ)": 11.3, "rev-vdW-DF2": 11.7, "RPBE": null, "ωB97M-V": 10.7}, "spread_in_decades": 1.0}]}]}, "states": {"about": "All of these are r²SCAN+rVV10's, unless a key names another method. An atom's number is its place in the cell, and a bonded neighbour is any atom within about 1.3 times the sum of the covalent radii, which at a saddle can be a mere contact. Energies count from the surface before the step, with any arriving gas far away. An imaginary wavenumber is from DFT's curvature along a direction that the optimiser's model gave, so its size is a lower limit. Stiff vibrations are the harmonic ones above 1300 cm⁻¹, of the atoms around the reacting bonds alone. A slab's gap and edges are those of the whole thin slab at its k-points, surface states and underside included, so they aren't the material's own. Where a molecule has no bound empty level, its LUMO is a state of its box. The dipole is the whole cell's, and is positive where its positive end is on top.", "in_order": [{"state": "the surface before the step", "is": "a minimum", "lengths_Å": {"Hf112–O140": 2.03}, "stiff_vibrations_per_cm": [1479, 1492, 1498, 2980, 3051, 3069], "bonded_neighbours_Å": {"Hf112": "O105 1.99, O140 2.03, 10 C at 2.49 to 2.60", "O140": "C139 1.42, Hf112 2.03"}, "bader_charges_e": {"Hf112": 2.39, "O140": -1.24}, "gap_eV": {"r²SCAN+rVV10": 4.05, "HSE06-D3(BJ)": 4.87}, "band_edges_from_the_vacuum_eV": {"r²SCAN+rVV10": {"highest_filled": -5.4, "lowest_empty": -1.35}, "HSE06-D3(BJ)": {"highest_filled": -5.83, "lowest_empty": -0.96}}, "dipole_e_Å": 0.65}, {"state": "the first arriving gas", "is": "a molecule of H₂O", "lengths_Å": {"O144–H145": 0.96}, "stiff_vibrations_per_cm": [1642, 3811, 3913], "bonded_neighbours_Å": {"O144": "H145 0.96, H146 0.96", "H145": "O144 0.96"}, "bader_charges_e": {"O144": -1.13, "H145": 0.57}, "homo_lumo_gap_eV": {"r²SCAN+rVV10": 7.22, "HSE06-D3(BJ)": 7.97}}, {"state": "the second arriving gas", "is": "a molecule of H₂O", "lengths_Å": {"O147–H148": 0.96}, "stiff_vibrations_per_cm": [1642, 3811, 3913], "bonded_neighbours_Å": {"O147": "H148 0.96, H149 0.96", "H148": "O147 0.96"}, "bader_charges_e": {"O147": -1.13, "H148": 0.57}, "homo_lumo_gap_eV": {"r²SCAN+rVV10": 7.22, "HSE06-D3(BJ)": 7.97}}, {"state": "the adsorbed complex", "is": "a minimum off the path, the lowest that was found with the gas whole, which may lie at another site", "energy_eV": -1.26, "lengths_Å": {"H145–O147": 2.05, "O147–H148": 0.97, "O144–H145": 0.97, "H149–O100": 1.73, "O147–H111": 1.75}, "bonded_neighbours_Å": {"O100": "H104 0.98, Si76 1.62", "H111": "O108 0.98", "O144": "H146 0.96, H145 0.97", "H145": "O144 0.97", "O147": "H148 0.97, H149 0.98", "H148": "O147 0.97", "H149": "O147 0.98"}, "bader_charges_e": {"O100": -1.5, "H111": 0.65, "O144": -1.19, "H145": 0.61, "O147": -1.23, "H148": 0.6, "H149": 0.63, "sum over the atoms from the gas": 0.02}, "gap_eV": {"r²SCAN+rVV10": 4.12, "HSE06-D3(BJ)": 4.94}, "dipole_e_Å": 0.75}, {"state": "the path's start", "is": "a minimum", "energy_eV": -0.52, "lengths_Å": {"H145–O147": 1.78, "H148–O140": 1.54, "Hf112–O144": 2.27, "O147–H148": 1.02, "O144–H145": 0.98, "Hf112–O140": 2.14}}, {"state": "the saddle", "is": "a saddle", "energy_eV": -0.42, "lengths_Å": {"H145–O147": 1.45, "H148–O140": 1.12, "Hf112–O144": 2.19, "O147–H148": 1.31, "O144–H145": 1.04, "Hf112–O140": 2.28}, "angles_deg": {"H148–O147–H145": 72, "O144–H145–O147": 163, "O147–H148–O140": 170, "Hf112–O140–H148": 119, "H145–O144–Hf112": 124, "O140–Hf112–O144": 68}, "imaginary_wavenumber_per_cm": 159, "bonded_neighbours_Å": {"Hf112": "O105 2.09, O144 2.19, O140 2.28, 10 C at 2.49 to 2.63", "O140": "H148 1.12, C139 1.41, Hf112 2.28", "O144": "H146 0.97, H145 1.04, Hf112 2.19", "H145": "O144 1.04", "O147": "H149 0.96", "H148": "O140 1.12"}, "bader_charges_e": {"Hf112": 2.43, "O140": -1.24, "O144": -1.28, "H145": 0.65, "O147": -1.24, "H148": 0.64}, "gap_eV": {"r²SCAN+rVV10": 4.4, "HSE06-D3(BJ)": 5.18}, "dipole_e_Å": 0.67}, {"state": "the path's end", "is": "a minimum", "energy_eV": -0.55, "lengths_Å": {"H145–O147": 1.02, "H148–O140": 0.98, "Hf112–O144": 2.05, "O147–H148": 1.81, "O144–H145": 1.49, "Hf112–O140": 2.49}, "bonded_neighbours_Å": {"Hf112": "O144 2.05, O105 2.07, O140 2.49, 10 C at 2.51 to 2.64", "O140": "H148 0.98, C139 1.42, Hf112 2.49", "O144": "H146 0.96, Hf112 2.05", "H145": "O147 1.02", "O147": "H149 0.96, H145 1.02", "H148": "O140 0.98"}, "bader_charges_e": {"Hf112": 2.44, "O140": -1.2, "O144": -1.27, "H145": 0.64, "O147": -1.23, "H148": 0.63}, "gap_eV": {"r²SCAN+rVV10": 4.24, "HSE06-D3(BJ)": 5.03}, "dipole_e_Å": 0.77}, {"state": "the surface after the step", "is": "a minimum", "lengths_Å": {"Hf112–O144": 1.96}, "stiff_vibrations_per_cm": [3838], "bonded_neighbours_Å": {"Hf112": "O144 1.96, O105 2.02, 10 C at 2.50 to 2.57", "O144": "H146 0.96, Hf112 1.96"}, "bader_charges_e": {"Hf112": 2.4, "O144": -1.23}, "gap_eV": {"r²SCAN+rVV10": 4.43, "HSE06-D3(BJ)": 5.1}, "band_edges_from_the_vacuum_eV": {"r²SCAN+rVV10": {"highest_filled": -5.63, "lowest_empty": -1.2}, "HSE06-D3(BJ)": {"highest_filled": -6.06, "lowest_empty": -0.96}}, "dipole_e_Å": 0.47}, {"state": "the first leaving gas", "is": "a molecule of CH₄O", "lengths_Å": {"H148–O140": 0.96}, "stiff_vibrations_per_cm": [1376, 1475, 1494, 1508, 2986, 3038, 3113, 3830], "bonded_neighbours_Å": {"O140": "H148 0.96, C139 1.42", "H148": "O140 0.96"}, "bader_charges_e": {"O140": -1.11, "H148": 0.56}, "homo_lumo_gap_eV": {"r²SCAN+rVV10": 6.42, "HSE06-D3(BJ)": 7.07}}, {"state": "the second leaving gas", "is": "a molecule of H₂O", "lengths_Å": {"H145–O147": 0.96}, "stiff_vibrations_per_cm": [1642, 3809, 3911], "bonded_neighbours_Å": {"H145": "O147 0.96", "O147": "H145 0.96, H149 0.96"}, "bader_charges_e": {"H145": 0.57, "O147": -1.13}, "homo_lumo_gap_eV": {"r²SCAN+rVV10": 7.22, "HSE06-D3(BJ)": 7.97}}]}, "structures": {"about": "Positions in Å of the reacting groups and the atoms that hold them, with the vacuum along +z. The slab is periodic in its plane, so two bonded atoms may be printed a cell apart. The minima and saddles are r²SCAN+rVV10's.", "the path's start": "Hf112 5.13 12.33 16.32; C139 4.35 14.22 18.83; O140 4.31 13.94 17.46; H141 4.43 15.30 19.00; H142 5.21 13.75 19.34; H143 3.44 13.87 19.35; O144 4.16 13.90 15.00; H145 3.67 14.66 15.37; H146 3.75 13.68 14.15; O147 2.51 15.44 16.47; H148 3.17 14.86 16.99; H149 2.71 16.36 16.68", "the saddle": "Hf112 5.08 12.33 16.27; C139 4.20 14.31 18.91; O140 4.20 14.02 17.52; H141 4.27 15.39 19.06; H142 5.06 13.84 19.39; H143 3.29 13.94 19.39; O144 4.06 13.83 15.05; H145 3.48 14.60 15.44; H146 3.71 13.60 14.17; O147 2.63 15.39 16.30; H148 3.45 14.70 17.05; H149 2.85 16.32 16.27", "the path's end": "Hf112 5.15 12.24 16.22; C139 4.39 14.28 19.18; O140 4.37 14.01 17.79; H141 4.53 15.35 19.37; H142 5.22 13.74 19.62; H143 3.46 13.95 19.66; O144 4.06 13.72 15.30; H145 3.34 14.97 15.73; H146 3.67 13.52 14.45; O147 2.75 15.63 16.23; H148 3.75 14.63 17.36; H149 3.06 16.51 15.98"}, "notes_on_the_results": {"doubts": ["The path's start lies 0.74 eV above the adsorbed complex. No path up to it was converged, so a higher saddle may lie there. Or a much easier way may start from that complex."]}, "run_times": ["search for the lowest product with the learned potential PET-MAD and D3(BJ), 2 runs (148 to 149 atoms): 696 to 984 s each on 16 vCPUs (AMD EPYC).", "first guesses at the step's saddles with the learned potential PET-MAD and D3(BJ), 2 runs (148 to 149 atoms): 516 to 681 s each on 16 vCPUs (AMD EPYC).", "relaxations with a learned potential, and not DFT, 3 runs (140 to 149 atoms): 22 to 74 s each on one shared H100.", "checks of the proposed structures with the learned potential PET-MAD and D3(BJ), 3 runs (148 to 149 atoms): 85 to 1,126 s each on 8 vCPUs (AMD EPYC).", "r²SCAN+rVV10 relaxation in our DFT code, with the learned potential PET-MAD choosing the steps, 17 runs (112 to 149 atoms): 32 to 326 s each on 16 vCPUs (AMD EPYC, AMD EPYC 9755, Intel Xeon).", "r²SCAN+rVV10 single point in our DFT code, with a search for lower electronic states, 20 runs (112 to 149 atoms): 43 to 345 s each on 16 vCPUs (AMD EPYC, AMD EPYC 9755, Intel Xeon).", "r²SCAN+rVV10 relaxation of a molecule in our DFT code, with the learned potential PET-MAD choosing the steps (36 atoms): 151 s on 16 vCPUs (AMD EPYC).", "r²SCAN+rVV10 single point of a molecule in our DFT code, with a search for lower electronic states (36 atoms): 60 s on 16 vCPUs (AMD EPYC).", "search for the step's paths with the learned potential PET-MAD and D3(BJ) (149 atoms): 8,706 s on 16 vCPUs (AMD EPYC).", "searches for saddles and their ends with a learned potential, and not DFT, 3 runs (149 atoms): 21 to 126 s each on one shared H100.", "turning groups about their bonds, with no energies: 3 s on 4 vCPUs (AMD EPYC).", "r²SCAN+rVV10 relaxation of a molecule in our DFT code, with the learned potential PET-MAD choosing the steps, 4 runs (3 to 6 atoms): 12 to 33 s each on 8 vCPUs (AMD EPYC, AMD EPYC 9755).", "r²SCAN+rVV10 single point of a molecule in our DFT code, with a search for lower electronic states, 4 runs (3 to 6 atoms): 15 to 40 s each on 8 vCPUs (AMD EPYC, AMD EPYC 9755).", "r²SCAN+rVV10 search for saddles and their ends in our DFT code, with the learned potential PET-MAD choosing the steps (149 atoms): 2,930 s on 16 vCPUs (AMD EPYC 9755).", "rev-vdW-DF2 single point in our DFT code, with a search for lower electronic states, 2 runs (140 to 143 atoms): 66 to 105 s each on 16 vCPUs (AMD EPYC, Intel Xeon).", "RPBE single point in our DFT code, with a search for lower electronic states, 2 runs (140 to 143 atoms): 41 to 51 s each on 16 vCPUs (AMD EPYC).", "HSE06-D3(BJ) single point in our DFT code, with a search for lower electronic states (140 atoms): 221 s on 16 vCPUs (AMD EPYC).", "ωB97M-V single point in our DFT code, with a search for lower electronic states (140 atoms): 1,166 s on 16 vCPUs (Intel Xeon 6975P-C).", "rev-vdW-DF2 single point of a molecule in our DFT code, with a search for lower electronic states, 3 runs (3 to 6 atoms): 11 to 23 s each on 8 vCPUs (AMD EPYC, AMD EPYC 9755).", "RPBE single point of a molecule in our DFT code, with a search for lower electronic states, 3 runs (3 to 6 atoms): 6 to 13 s each on 8 vCPUs (AMD EPYC, AMD EPYC 9755).", "HSE06-D3(BJ) single point of a molecule in our DFT code, with a search for lower electronic states, 3 runs (3 to 6 atoms): 12 to 23 s each on 8 vCPUs (AMD EPYC, AMD EPYC 9755).", "ωB97M-V single point of a molecule in our DFT code, with a search for lower electronic states, 3 runs (3 to 6 atoms): 34 to 85 s each on 8 vCPUs (AMD EPYC, AMD EPYC 9755).", "HSE06-D3(BJ) single point in our DFT code, with a search for lower electronic states (143 atoms): 16 s on one H200.", "ωB97M-V single point in our DFT code, with a search for lower electronic states (143 atoms): 44 s on one H200.", "rev-vdW-DF2 single points on 4 structures in our DFT code, with a search for lower electronic states (149 atoms): 270 s on 16 vCPUs (AMD EPYC).", "RPBE single points on 4 structures in our DFT code, with a search for lower electronic states (149 atoms): 172 s on 16 vCPUs (AMD EPYC).", "HSE06-D3(BJ) single points on 4 structures in our DFT code, with a search for lower electronic states (149 atoms): 2,080 s on 16 vCPUs (Intel Xeon).", "ωB97M-V single points on 4 structures in our DFT code, with a search for lower electronic states (149 atoms): 2,930 s on 16 vCPUs (AMD EPYC).", "r²SCAN+rVV10 force constants by finite differences in our DFT code, 5 runs (140 to 149 atoms): 530 to 1,512 s each on 16 vCPUs (AMD EPYC, AMD EPYC 9755, Intel Xeon, Intel Xeon 6975P-C).", "r²SCAN+rVV10 force constants by finite differences in our DFT code, 3 runs (3 to 6 atoms): 35 to 145 s each on 8 vCPUs (AMD EPYC, AMD EPYC 9755)."]}